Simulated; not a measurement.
{"formula": "KYMgTe3", "space_group": "Cmcm", "property": "electric field gradients and quadrupole couplings", "method": {"name": "r²SCAN+rVV10", "program": "dft", "known_error": "In our tests on 74 crystals, 83 quadrupole couplings of various elements lay typically 10% from the measured ones, and within 25% four times in five, though small ones can be far off."}, "notes": ["The gradients are for atoms at rest. Vzz is the tensor's principal value of largest size. A coupling is the size of eQVzz/h, for the isotope's tabulated quadrupole moment Q (Stone, IAEA, INDC(NDS)-0833, 2021). A site's number counts its element's sites in the structure's order.", "Spin–orbit coupling is left out, which can move the gradients at and beside Te. In our tests it moved some heavy elements' by next to nothing, and Bi's in Bi₂Se₃ by over half.", "The remaining notes are on the crystal's structure and ground state.", "The gap in r²SCAN+rVV10 is typically 20 to 30% too narrow, by our tests.", "With spin–orbit coupling a gap in r²SCAN+rVV10 is usually too narrow, so it needn't be nearer the real one than the gap without."], "values": {"sites": {"K": {"Vzz_1e21_V_per_m2": -0.27, "asymmetry": 0.19, "isotope": "39K", "quadrupole_coupling_size_MHz": 0.392, "highest_NQR_line_MHz": 0.197}, "Y": {"Vzz_1e21_V_per_m2": 4.07, "asymmetry": 0.06}, "Mg": {"Vzz_1e21_V_per_m2": -0.78, "asymmetry": 0.38, "Vzz_axis": "along c", "isotope": "25Mg", "quadrupole_coupling_size_MHz": 3.77, "highest_NQR_line_MHz": 1.1}, "Te1": {"Vzz_1e21_V_per_m2": 2.49, "asymmetry": 0.57}, "Te2": {"Vzz_1e21_V_per_m2": 8.63, "asymmetry": 0.34}}}, "structure": {"cell": {"a": 4.471, "b": 15.462, "c": 11.765}, "sites": [["K", "4c", 0, 0.2495, 0.25], ["Y", "4a", 0, 0, 0], ["Mg", "4c", 0, 0.5349, 0.25], ["Te", "4c", 0, 0.9265, 0.25], ["Te", "8f", 0, 0.3675, 0.5554]], "relaxed_in": "r²SCAN+rVV10", "starting_structure": "a calculated one from the Alexandria database"}, "ground_state": {"method": "r²SCAN+rVV10", "program": "dft", "energy_above_hull_meV_per_atom": 31, "magnetic_order": "none"}, "run_times": {"this_property": ["r²SCAN+rVV10 single point with electric field gradients (12 atoms, 120 k-points): 33 s on 4 vCPUs (Intel Xeon)."]}}